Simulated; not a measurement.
{"formula": "BiAlTeO6", "space_group": "P312", "property": "Seebeck coefficient against doping and temperature", "of": {"carriers": "holes"}, "method": {"name": "Boltzmann equation at a constant relaxation time, on r²SCAN's bands with spin–orbit coupling", "program": "The DFT code and BoltzTraP2 26.3.1", "known_error": "In our only tests with gaps over 1 eV in r²SCAN, on three oxides and TiCoSb, whose gaps reach 2.2 eV, it fell short of all 14 measured coefficients, typically by a third."}, "notes": ["BoltzTraP2 interpolated the bands from 176 k-points that symmetry leaves distinct, and misses further points near the edges by about 2 meV.", "Each mass is that of one parabolic band with as many holes and the same conductivity or Seebeck coefficient.", "The values without an axis are for grains of all orientations side by side.", "While one sign of carrier conducts, the coefficient depends on how the relaxation time changes with energy, and not on its length. The second set of values has scattering in proportion to the density of states, which in doped crystals missed measurements by more, nearly always falling short, and sometimes had the wrong sign.", "Doping only moves the Fermi level in the static crystal's bands, which is crude at 10²¹ per cm³. Phonon drag and polarons are left out, and whether the crystal can be so doped or so heated isn't calculated.", "The remaining notes are on the crystal's structure and ground state.", "With spin–orbit coupling a gap in r²SCAN is usually too narrow, so it needn't be nearer the real one than the gap without."], "structure": {"cell": {"a": 5.078, "c": 5.019}, "sites": [["Bi", "1a", 0, 0, 0], ["Al", "1d", "1/3", "2/3", 0.5], ["Te", "1f", "2/3", "1/3", 0.5], ["O", "6l", 0.0024, 0.3749, 0.2893]], "relaxed_in": "r²SCAN", "starting_structure": "a calculated one from the Open Quantum Materials Database"}, "values": {"net_doping_per_cm3": [1e+18, 1e+19, 1e+20, 1e+21], "seebeck_coefficient_microvolt_per_K": {"300 K": [498, 302, 129, 56], "600 K": [605, 408, 222, 106], "900 K": [683, 485, 295, 145]}, "seebeck_coefficient_with_scattering_by_density_of_states_microvolt_per_K": {"300 K": [441, 248, 84, -3], "600 K": [532, 334, 148, 19], "900 K": [590, 392, 200, 54]}, "seebeck_coefficient_by_axis_microvolt_per_K": {"a": {"300 K": [497, 302, 129, 54], "600 K": [603, 406, 220, 105], "900 K": [680, 483, 292, 144]}, "c": {"300 K": [498, 303, 130, 58], "600 K": [607, 410, 225, 108], "900 K": [685, 488, 297, 146]}}, "conductivity_over_relaxation_time_1e18_per_ohm_m_s": {"300 K": [0.043, 0.42, 4.0, 31], "600 K": [0.038, 0.38, 3.7, 30], "900 K": [0.034, 0.34, 3.3, 28]}, "conductivity_over_relaxation_time_by_axis_1e18_per_ohm_m_s": {"a": {"300 K": [0.034, 0.34, 3.2, 24], "600 K": [0.03, 0.3, 2.9, 23], "900 K": [0.026, 0.26, 2.6, 21]}, "c": {"300 K": [0.06, 0.6, 5.7, 46], "600 K": [0.055, 0.55, 5.3, 44], "900 K": [0.049, 0.49, 4.8, 41]}}, "fermi_level_below_the_valence_band_top_eV": {"300 K": [-0.08, -0.02, 0.06, 0.26], "600 K": [-0.23, -0.11, 0.03, 0.24], "900 K": [-0.41, -0.23, -0.04, 0.21]}, "conductivity_mass_in_electron_masses": {"300 K": [0.66, 0.66, 0.7, 0.91], "600 K": [0.74, 0.74, 0.76, 0.94], "900 K": [0.83, 0.83, 0.85, 1.0]}, "seebeck_mass_in_electron_masses": {"300 K": [1.0, 1.0, 1.1, 1.9], "600 K": [1.2, 1.2, 1.3, 1.9], "900 K": [1.4, 1.5, 1.5, 1.9]}, "highest_power_factor_over_relaxation_time_1e10_W_per_m_K2_s": {"300 K": 9.7, "600 K": 34, "900 K": 59}, "doping_at_that_power_factor_per_cm3": {"300 K": 1e+21, "600 K": 1e+21, "900 K": 1e+21}, "seebeck_coefficient_at_that_power_factor_microvolt_per_K": {"300 K": 56, "600 K": 106, "900 K": 145}, "with_a_coefficient_of_at_least_100_microvolt_per_K": {"highest_power_factor_over_relaxation_time_1e10_W_per_m_K2_s": {"300 K": 6.8}, "doping_at_that_power_factor_per_cm3": {"300 K": 1e+20}, "seebeck_coefficient_at_that_power_factor_microvolt_per_K": {"300 K": 129}}, "gap_of_these_bands_eV": 2.51}, "ground_state": {"method": "r²SCAN", "program": "dft", "energy_above_hull_meV_per_atom": 0, "magnetic_order": "none"}, "notes_on_the_results": {"notes": ["The bands have a gap of 2.51 eV, against a gap of 3.11 eV without spin–orbit coupling.", "Within 0.3 eV of their top, the valence bands have maxima at a point near k = (0.33, 0.33, 0.15) (2 valleys) and at A (one valley, 0.22 eV lower). Here k is in the reciprocal axes of the conventional cell. Valleys with a barrier of under 15 meV between them count as one.", "The highest power factor is sought among the dopings of 10¹⁷ to 10²¹ per cm³ that give the coefficient the carriers' own sign, and leave the Fermi level within 0.5 eV of the gap. At 300, 600 and 900 K it is still rising at one of those limits. At 300 K its coefficient is under 100 μV/K in size, so the carriers' own conduction of heat would leave a poor thermoelectric.", "The remaining notes are on the crystal's structure and ground state.", "Without spin–orbit coupling, a wide gap in r²SCAN of an oxide of Bi is typically within about 10% of the measured edge of absorption."]}, "run_times": {"this_property": ["r²SCAN+SOC single point with band energies, 3 runs (9 atoms, 96 k-points): from 8 s (bands at 24 k-points) to 16 s (bands at 111 k-points) on 16 vCPUs (AMD EPYC), summing to 34 s.", "BoltzTraP2, band interpolation and Boltzmann transport (9 atoms, 6 bands, 176 irreducible k-points): 9 s on 4 vCPUs (AMD EPYC).", "BoltzTraP2, band interpolation and search for valleys (9 atoms, 6 bands, 176 irreducible k-points): 4 s on 4 vCPUs (AMD EPYC).", "Together these used 9.9 vCPU-minutes."]}}